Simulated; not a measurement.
{"formula": "CrMnAs2", "space_group": "Pmma", "property": "relaxed structure and formation energy", "method": {"name": "r²SCAN", "program": "dft", "known_error": "On magnetic metals in our tests, it missed measured formation enthalpies by 0.08 eV per atom and volumes by 2% on average. Its competing phases and elements may have used any of our builds. Put on one zero, their energies agreed within 0.13 meV per atom in nine of ten, but about one magnetic run in fifty ended in another state."}, "notes": ["A learned potential took the relaxation's first steps, and DFT finished it. No distortion of lower symmetry was looked for, except any that an order of spins or orbitals brings, so the crystal may be unstable against one.", "The hull is built from a list of measured and predicted phases of these elements, in the same method. Most of those were relaxed by a learned potential and then loosely by DFT, which in a few left the potential's cell as it was.", "In our tests the cohesive energies of 22 transition metals missed by 0.4 eV per atom on average, and a compound carries its elements' errors in proportion.", "The states at the Fermi level are averaged over about 0.1 eV.", "A label such as As1 counts that element's sites, in the structure's order.", "r²SCAN puts the magnetic metals Cr, Fe and Co too low in energy beside many of their compounds, so one that has been made can seem unstable, most of all where that element is among its competing phases. In our tests, the formation energies of CoSb, Co₂P, Zr₂Co, HfCo₂, FeGe, FeSi and Cr₃Si lay about 0.1 to 0.2 eV per atom above measured ones, but those of Pt's alloys with Cr or Fe (CrPt₃, FePt, FePt₃ and Fe₃Pt) lay about as far below.", "r²SCAN can give a metal moments that are too large, or that the real one lacks, and can choose the wrong order."], "structure": {"cell": {"a": 5.902, "b": 3.69, "c": 6.371}, "sites": [["Cr", "2a", 0, 0, 0], ["Mn", "2d", 0, 0.5, 0.5], ["As", "2e", 0.25, 0, 0.331], ["As", "2f", 0.25, 0.5, 0.835]], "relaxed_in": "r²SCAN", "before_relaxation": {"source": "a calculated one from the Open Quantum Materials Database", "space_group": "Pmc2_1", "cell": {"a": 3.46, "b": 6.131, "c": 5.581}, "sites": [["Cr", "2a", 0, 0.052, 0], ["Mn", "2b", 0.5, 0.4494, 0.0067], ["As", "2a", 0, 0.3308, 0.3024], ["As", "2b", 0.5, 0.1698, 0.7062]]}}, "values": {"formation_energy_eV_per_atom": -0.419, "energy_above_hull_meV_per_atom": 18, "cohesive_energy_eV_per_atom": 3.53, "band_gap_eV": 0.0, "states_at_fermi_level_per_eV_per_atom": 0.36, "unenhanced_sommerfeld_coefficient_mJ_per_K2_per_mol_of_atoms": 0.84, "density_g_per_cm3": 6.15, "volume_Å3_per_atom": 17.34, "magnetic_order": "ferromagnetic", "kind_of_order_is_decided_in_this_method": true, "net_moment_μB_per_formula_unit": 6.87, "dimensions_of_bonding": 3, "is_polar": false, "nearest_neighbours_Å": {"Cr–As": 2.57, "Mn–As": 2.59}, "neighbours": {"Cr": "6 As (2 at 2.57 and 4 at 2.59 Å) and 2 Cr at 2.95 Å [CrAs₆ octahedron]", "Mn": "6 As (2 at 2.59 and 4 at 2.60 Å) and 2 Mn at 2.95 Å [MnAs₆ octahedron]", "As1": "2 Cr at 2.57 Å and 4 Mn at 2.60 Å", "As2": "4 Cr at 2.59 Å and 2 Mn at 2.59 Å"}, "shortest_distances_of_other_pairs_Å": {"Cr–Mn": 3.68}, "lowest_mixture_of_other_formulas": [{"formula": "Cr3MnAs4", "space_group": "P2/m", "share_of_atoms": 0.667, "formation_energy_eV_per_atom": -0.418, "structure_is_from": "OQMD"}, {"formula": "MnAs", "space_group": "P6_3/mmc", "share_of_atoms": 0.333, "formation_energy_eV_per_atom": -0.446, "structure_is_from": "the Materials Project"}], "energy_above_that_mixture_meV_per_atom": 8}, "notes_on_the_results": {"notes": ["The crystal's relaxation began in space group Pmc2_1 with 8 atoms in the primitive cell, and ended within 0.03 Å of the higher symmetry of space group Pmma.", "Through its 6 As, Cr shares faces with 2 Cr, edges with 2 Cr and 4 Mn, and corners with 4 Cr (Cr–As–Cr 132°) and 8 Mn. Through its 6 As, Mn shares faces with 2 Mn, edges with 4 Cr and 2 Mn, and corners with 8 Cr and 4 Mn (Mn–As–Mn 131°).", "The formation energy is relative to antiferromagnetic bcc Cr, antiferromagnetic δ-Mn (lower in r²SCAN than its usual form) and black As (not its usual form).", "The crystal lies 18 meV per atom above another structure of this formula, one from OQMD in space group Pnnm. That structure has a formation energy of −0.437 eV per atom and 17.1 Å³ per atom, and is listed with 8 atoms in its primitive cell. On its own mesh of k-points, that structure's gap is zero in r²SCAN (a full calculation may find another magnetic order, and a gap that differs by about 1 eV)."]}, "run_times": {"relaxation_and_ground_state": ["The learned potential PET-OMat, first guess at the structure, which DFT may not use (8 atoms): 7 s on 4 vCPUs (Intel Xeon).", "r²SCAN single point, 7 runs (8 atoms, spin-polarised): from 16 s (90 k-points) to 34 s (360 k-points, light settings) on 4 vCPUs (AMD EPYC), summing to 3.2 min.", "r²SCAN single point, 23 runs (spin-polarised): from 9 s (16 atoms, 160 k-points, light settings) to 32 s (16 atoms, 336 k-points) on 16 vCPUs (AMD EPYC), summing to 6.2 min.", "r²SCAN relaxation, 9 runs (spin-polarised): from 17 s (8 atoms, 280 k-points, 5 steps) to 46 s (16 atoms, 150 k-points, 6 steps) on 16 vCPUs (AMD EPYC), summing to 4.7 min.", "r²SCAN single point with band energies (8 atoms, 648 k-points, bands at 282 k-points, spin-polarised): 24 s on 16 vCPUs (AMD EPYC).", "Together these used 3.2 vCPU-hours."]}}